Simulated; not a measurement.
{"series": "Hf0.25Zr0.75O2 with 1 X on cation sites, in a cell of 32 formula units, stress-free", "what_changes": "the element X", "about": "These values are gathered from the members' own records, and the series may have further members that aren't given here. A pair of members is compared in the methods that have both. The methods disagree on it if two put it in opposite orders, each by more than any stated margin, and it's otherwise too close to tell if one is within that margin. Signs are counted likewise. A percentage is null where the mean size is within the margin. Agreement between methods doesn't show that they're right.", "quantities": [{"quantity": "the monoclinic (P2₁/c) phase's energy over the polar phase's, in meV per formula unit", "methods_and_checks": ["DFT, from structures that the learned potential PET-MAD proposed. Each semilocal functional has its own relaxations, and any other method is a single point on those of r²SCAN+rVV10. The nearest checks against measurements follow, for r²SCAN+rVV10. The tetragonal phase's energy over the monoclinic's at 0 K, against the heats of that change in hot HfO2 and ZrO2: 28% too high on 2 values (mark 30%); the change is 98% off. This missed our marks. Whether the dopants with which one lab found a high remanent polarisation (Y, La, Sr, Ba, Nd, Sm and Er) favour polar over monoclinic HfO2, at 6.25%, more than those with a low one (Al, Ga, In, Mg, Co and Ni): 42 of 42 pairs go the right way. This met our marks. The order within either group wasn't tested. Which way HfO2's phases move with more Y, Sr, Ba, Mg or Ce, against experiment: 5 of 6 go the right way. This met our marks. The wrong one is Mg's."], "members": [{"member": "Si", "r²SCAN+rVV10": -34.6, "r²SCAN": -52.7, "PBEsol": -49.3, "LDA": -35.1, "HSE06": -66.5}, {"member": "Ge", "r²SCAN+rVV10": -32.9, "r²SCAN": -48.9, "PBEsol": -51.1, "LDA": -39.0, "HSE06": -61.2}, {"member": "Ce", "r²SCAN+rVV10": -29.8, "r²SCAN": -46.3, "PBEsol": -48.1, "LDA": -34.9, "HSE06": -57.4}, {"member": "Ti", "r²SCAN+rVV10": -37.3, "r²SCAN": -53.4, "PBEsol": -55.6, "LDA": -43.0, "HSE06": -64.6}], "agreement": {"margin": 2.0, "all methods": {"on_each_member's_sign": {"agree": 4, "disagree": 0}, "on_each_pair's_order": {"agree": 3, "disagree": 1, "too_close_to_tell": 2}}, "r²SCAN against r²SCAN+rVV10": {"on_each_member's_sign": {"agree": 4, "disagree": 0}, "on_each_pair's_order": {"agree": 4, "disagree": 0, "too_close_to_tell": 2}, "mean_difference": -16.7, "mean_absolute_difference_as_percent_of_the_mean_size": 49.6, "mean_absolute_difference_in_changes_between_members_as_percent_of_their_mean_size": 27.7}, "PBEsol against r²SCAN+rVV10": {"on_each_member's_sign": {"agree": 4, "disagree": 0}, "on_each_pair's_order": {"agree": 4, "disagree": 0, "too_close_to_tell": 2}, "mean_difference": -17.4, "mean_absolute_difference_as_percent_of_the_mean_size": 51.6, "mean_absolute_difference_in_changes_between_members_as_percent_of_their_mean_size": 45.0}, "LDA against r²SCAN+rVV10": {"on_each_member's_sign": {"agree": 4, "disagree": 0}, "on_each_pair's_order": {"agree": 4, "disagree": 0, "too_close_to_tell": 2}, "mean_difference": -4.35, "mean_absolute_difference_as_percent_of_the_mean_size": 12.9, "mean_absolute_difference_in_changes_between_members_as_percent_of_their_mean_size": 71.9}, "HSE06 against r²SCAN+rVV10": {"on_each_member's_sign": {"agree": 4, "disagree": 0}, "on_each_pair's_order": {"agree": 4, "disagree": 0, "too_close_to_tell": 2}, "mean_difference": -28.8, "mean_absolute_difference_as_percent_of_the_mean_size": 85.5, "mean_absolute_difference_in_changes_between_members_as_percent_of_their_mean_size": 59.9}}}, {"quantity": "the tetragonal (P4₂/nmc) phase's energy over the polar phase's, in meV per formula unit", "methods_and_checks": ["DFT, from structures that the learned potential PET-MAD proposed. Each semilocal functional has its own relaxations, and any other method is a single point on those of r²SCAN+rVV10. The nearest checks against measurements follow, for r²SCAN+rVV10. The tetragonal phase's energy over the monoclinic's at 0 K, against the heats of that change in hot HfO2 and ZrO2: 28% too high on 2 values (mark 30%); the change is 98% off. This missed our marks. Whether the dopants with which one lab found a high remanent polarisation (Y, La, Sr, Ba, Nd, Sm and Er) favour polar over monoclinic HfO2, at 6.25%, more than those with a low one (Al, Ga, In, Mg, Co and Ni): 42 of 42 pairs go the right way. This met our marks. The order within either group wasn't tested. Which way HfO2's phases move with more Y, Sr, Ba, Mg or Ce, against experiment: 5 of 6 go the right way. This met our marks. The wrong one is Mg's."], "members": [{"member": "Si", "r²SCAN+rVV10": -8.2, "r²SCAN": -5.4, "PBEsol": -2.9, "LDA": -17.9, "HSE06": -4.2}, {"member": "Ge", "r²SCAN+rVV10": 9.7, "r²SCAN": 13.6, "PBEsol": 10.9, "LDA": -4.2, "HSE06": 12.4}, {"member": "Ce", "r²SCAN+rVV10": 32.6, "r²SCAN": 36.3, "PBEsol": 30.1, "LDA": 15.2, "HSE06": 36.2}, {"member": "Ti", "r²SCAN+rVV10": 33.3, "r²SCAN": 35.6, "PBEsol": 32.2, "LDA": 20.3, "HSE06": 34.5}], "agreement": {"margin": 2.0, "all methods": {"on_each_member's_sign": {"agree": 3, "disagree": 1}, "on_each_pair's_order": {"agree": 5, "disagree": 0, "too_close_to_tell": 1}}, "r²SCAN against r²SCAN+rVV10": {"on_each_member's_sign": {"agree": 4, "disagree": 0}, "on_each_pair's_order": {"agree": 5, "disagree": 0, "too_close_to_tell": 1}, "mean_difference": 3.17, "mean_absolute_difference_as_percent_of_the_mean_size": 15.2, "mean_absolute_difference_in_changes_between_members_as_percent_of_their_mean_size": 3.9}, "PBEsol against r²SCAN+rVV10": {"on_each_member's_sign": {"agree": 4, "disagree": 0}, "on_each_pair's_order": {"agree": 5, "disagree": 0, "too_close_to_tell": 1}, "mean_difference": 0.725, "mean_absolute_difference_as_percent_of_the_mean_size": 12.1, "mean_absolute_difference_in_changes_between_members_as_percent_of_their_mean_size": 17.4}, "LDA against r²SCAN+rVV10": {"on_each_member's_sign": {"agree": 3, "disagree": 1}, "on_each_pair's_order": {"agree": 5, "disagree": 0, "too_close_to_tell": 1}, "mean_difference": -13.5, "mean_absolute_difference_as_percent_of_the_mean_size": 64.4, "mean_absolute_difference_in_changes_between_members_as_percent_of_their_mean_size": 16.3}, "HSE06 against r²SCAN+rVV10": {"on_each_member's_sign": {"agree": 4, "disagree": 0}, "on_each_pair's_order": {"agree": 5, "disagree": 0, "too_close_to_tell": 1}, "mean_difference": 2.88, "mean_absolute_difference_as_percent_of_the_mean_size": 13.7, "mean_absolute_difference_in_changes_between_members_as_percent_of_their_mean_size": 6.3}}}, {"quantity": "the polar phase's gap, in eV", "methods_and_checks": ["DFT, from structures that the learned potential PET-MAD proposed. Each semilocal functional has its own relaxations, and any other method is a single point on those of r²SCAN+rVV10. The gap counts a defect's level. The nearest checks against measurements follow. The HSE06 gap, against a film of Hf0.5Zr0.5O2: 6% too high on 1 value (mark 10%). This met our marks."], "members": [{"member": "Si", "r²SCAN+rVV10": 4.42, "r²SCAN": 4.45, "PBEsol": 3.87, "LDA": 3.88, "HSE06": 5.56}, {"member": "Ge", "r²SCAN+rVV10": 4.36, "r²SCAN": 4.38, "PBEsol": 3.72, "LDA": 3.74, "HSE06": 5.49}, {"member": "Ce", "r²SCAN+rVV10": 2.41, "r²SCAN": 2.37, "PBEsol": 2.13, "LDA": 2.19, "HSE06": 4.04}, {"member": "Ti", "r²SCAN+rVV10": 3.42, "r²SCAN": 3.43, "PBEsol": 3.03, "LDA": 3.06, "HSE06": 4.69}], "agreement": {"margin": 0.03, "all methods": {"on_each_member's_sign": {"agree": 4, "disagree": 0}, "on_each_pair's_order": {"agree": 6, "disagree": 0}}, "r²SCAN against r²SCAN+rVV10": {"on_each_member's_sign": {"agree": 4, "disagree": 0}, "on_each_pair's_order": {"agree": 6, "disagree": 0}, "mean_difference": 0.005, "mean_absolute_difference_as_percent_of_the_mean_size": 0.7, "mean_absolute_difference_in_changes_between_members_as_percent_of_their_mean_size": 3.2}, "PBEsol against r²SCAN+rVV10": {"on_each_member's_sign": {"agree": 4, "disagree": 0}, "on_each_pair's_order": {"agree": 6, "disagree": 0}, "mean_difference": -0.465, "mean_absolute_difference_as_percent_of_the_mean_size": 12.7, "mean_absolute_difference_in_changes_between_members_as_percent_of_their_mean_size": 17.8}, "LDA against r²SCAN+rVV10": {"on_each_member's_sign": {"agree": 4, "disagree": 0}, "on_each_pair's_order": {"agree": 6, "disagree": 0}, "mean_difference": -0.435, "mean_absolute_difference_as_percent_of_the_mean_size": 11.9, "mean_absolute_difference_in_changes_between_members_as_percent_of_their_mean_size": 19.8}, "HSE06 against r²SCAN+rVV10": {"on_each_member's_sign": {"agree": 4, "disagree": 0}, "on_each_pair's_order": {"agree": 6, "disagree": 0}, "mean_difference": 1.29, "mean_absolute_difference_as_percent_of_the_mean_size": 35.4, "mean_absolute_difference_in_changes_between_members_as_percent_of_their_mean_size": 23.4}}}, {"quantity": "the barrier to uniform reversal by the tetragonal structure, in meV per formula unit", "methods_and_checks": ["DFT, from structures that the learned potential PET-MAD proposed. Each semilocal functional has its own relaxations, and any other method is a single point on those of r²SCAN+rVV10. A barrier is its top over the starting state, so it leaves out the larger climb from any lower structure on the way. Barriers have no measured values. The nearest checks against measurements follow, for r²SCAN+rVV10. The steepest slope of a uniform reversal's energy against its polarisation, on the route where it's least, against the coercive fields along c of (111) HfO2 films with Ce, Y or Zr: 7.7 times as large on 5 values (mark 50%). This missed our marks. Films switch by nuclei and moving walls."], "members": [{"member": "Si", "r²SCAN+rVV10": 15.2, "r²SCAN": 12.5, "PBEsol": 19.9, "LDA": 21.4, "HSE06": 11.9}, {"member": "Ge", "r²SCAN+rVV10": 29.4, "r²SCAN": 27.6, "PBEsol": 30.4, "LDA": 30.0, "HSE06": 26.1}, {"member": "Ce", "r²SCAN+rVV10": 44.9, "r²SCAN": 44.0, "PBEsol": 42.7, "LDA": 39.6, "HSE06": 43.4}, {"member": "Ti", "r²SCAN+rVV10": 46.0, "r²SCAN": 44.0, "PBEsol": 45.2, "LDA": 44.4, "HSE06": 43.1}], "agreement": {"margin": 2.0, "all methods": {"on_each_member's_sign": {"agree": 4, "disagree": 0}, "on_each_pair's_order": {"agree": 5, "disagree": 0, "too_close_to_tell": 1}}, "r²SCAN against r²SCAN+rVV10": {"on_each_member's_sign": {"agree": 4, "disagree": 0}, "on_each_pair's_order": {"agree": 5, "disagree": 0, "too_close_to_tell": 1}, "mean_difference": -1.85, "mean_absolute_difference_as_percent_of_the_mean_size": 5.5, "mean_absolute_difference_in_changes_between_members_as_percent_of_their_mean_size": 5.2}, "PBEsol against r²SCAN+rVV10": {"on_each_member's_sign": {"agree": 4, "disagree": 0}, "on_each_pair's_order": {"agree": 5, "disagree": 0, "too_close_to_tell": 1}, "mean_difference": 0.675, "mean_absolute_difference_as_percent_of_the_mean_size": 6.4, "mean_absolute_difference_in_changes_between_members_as_percent_of_their_mean_size": 20.9}, "LDA against r²SCAN+rVV10": {"on_each_member's_sign": {"agree": 4, "disagree": 0}, "on_each_pair's_order": {"agree": 5, "disagree": 0, "too_close_to_tell": 1}, "mean_difference": -0.025, "mean_absolute_difference_as_percent_of_the_mean_size": 10.1, "mean_absolute_difference_in_changes_between_members_as_percent_of_their_mean_size": 34.0}, "HSE06 against r²SCAN+rVV10": {"on_each_member's_sign": {"agree": 4, "disagree": 0}, "on_each_pair's_order": {"agree": 5, "disagree": 0, "too_close_to_tell": 1}, "mean_difference": -2.75, "mean_absolute_difference_as_percent_of_the_mean_size": 8.1, "mean_absolute_difference_in_changes_between_members_as_percent_of_their_mean_size": 5.4}}}, {"quantity": "the barrier to uniform reversal across the cation planes, in meV per formula unit", "methods_and_checks": ["DFT, from structures that the learned potential PET-MAD proposed. Each semilocal functional has its own relaxations, and any other method is a single point on those of r²SCAN+rVV10. A barrier is its top over the starting state, so it leaves out the larger climb from any lower structure on the way. Barriers have no measured values. The nearest checks against measurements follow, for r²SCAN+rVV10. The steepest slope of a uniform reversal's energy against its polarisation, on the route where it's least, against the coercive fields along c of (111) HfO2 films with Ce, Y or Zr: 7.7 times as large on 5 values (mark 50%). This missed our marks. Films switch by nuclei and moving walls."], "members": [{"member": "Si", "r²SCAN+rVV10": 150.2, "r²SCAN": 161.6, "PBEsol": 155.0, "LDA": 145.8, "HSE06": 180.9}, {"member": "Ge", "r²SCAN+rVV10": 142.3, "r²SCAN": 157.5, "PBEsol": 144.9, "LDA": 139.2, "HSE06": 178.1}, {"member": "Ce", "r²SCAN+rVV10": 136.1, "r²SCAN": 149.3, "PBEsol": 141.3, "LDA": 137.6, "HSE06": 170.1}, {"member": "Ti", "r²SCAN+rVV10": 131.8, "r²SCAN": 145.1, "PBEsol": 136.1, "LDA": 132.3, "HSE06": 164.6}], "agreement": {"margin": 2.0, "all methods": {"on_each_member's_sign": {"agree": 4, "disagree": 0}, "on_each_pair's_order": {"agree": 5, "disagree": 0, "too_close_to_tell": 1}}, "r²SCAN against r²SCAN+rVV10": {"on_each_member's_sign": {"agree": 4, "disagree": 0}, "on_each_pair's_order": {"agree": 6, "disagree": 0}, "mean_difference": 13.3, "mean_absolute_difference_as_percent_of_the_mean_size": 9.5, "mean_absolute_difference_in_changes_between_members_as_percent_of_their_mean_size": 18.7}, "PBEsol against r²SCAN+rVV10": {"on_each_member's_sign": {"agree": 4, "disagree": 0}, "on_each_pair's_order": {"agree": 6, "disagree": 0}, "mean_difference": 4.23, "mean_absolute_difference_as_percent_of_the_mean_size": 3.0, "mean_absolute_difference_in_changes_between_members_as_percent_of_their_mean_size": 13.5}, "LDA against r²SCAN+rVV10": {"on_each_member's_sign": {"agree": 4, "disagree": 0}, "on_each_pair's_order": {"agree": 5, "disagree": 0, "too_close_to_tell": 1}, "mean_difference": -1.38, "mean_absolute_difference_as_percent_of_the_mean_size": 1.7, "mean_absolute_difference_in_changes_between_members_as_percent_of_their_mean_size": 34.7}, "HSE06 against r²SCAN+rVV10": {"on_each_member's_sign": {"agree": 4, "disagree": 0}, "on_each_pair's_order": {"agree": 6, "disagree": 0}, "mean_difference": 33.3, "mean_absolute_difference_as_percent_of_the_mean_size": 23.8, "mean_absolute_difference_in_changes_between_members_as_percent_of_their_mean_size": 26.9}}}, {"quantity": "the barrier on the lowest free path found, in meV per formula unit", "methods_and_checks": ["DFT, from structures that the learned potential PET-MAD proposed. Each semilocal functional has its own relaxations, and any other method is a single point on those of r²SCAN+rVV10. A barrier is its top over the starting state, so it leaves out the larger climb from any lower structure on the way. On a free path the rows of atoms needn't reverse in step, so its barrier depends on the cell's size. The main method is r²SCAN+rVV10. The other methods have only the saddle that is highest in the main one. Barriers have no measured values. The nearest checks against measurements follow, for r²SCAN+rVV10. The steepest slope of a uniform reversal's energy against its polarisation, on the route where it's least, against the coercive fields along c of (111) HfO2 films with Ce, Y or Zr: 7.7 times as large on 5 values (mark 50%). This missed our marks. Films switch by nuclei and moving walls."], "members": [{"member": "Si", "r²SCAN+rVV10": 7.6, "r²SCAN": 6.2, "PBEsol": 12.8, "LDA": 12.2, "HSE06": 5.6}, {"member": "Ge", "r²SCAN+rVV10": 24.5, "r²SCAN": 23.4, "PBEsol": 25.9, "LDA": 23.9, "HSE06": 21.8}, {"member": "Ce", "note": "Its rows are in step at its top.", "r²SCAN+rVV10": 43.3, "r²SCAN": 42.9, "PBEsol": 41.0, "LDA": 35.9, "HSE06": 42.4}, {"member": "Ti", "note": "Its rows are in step at its top.", "r²SCAN+rVV10": 43.9, "r²SCAN": 42.2, "PBEsol": 43.4, "LDA": 41.6, "HSE06": 41.1}], "agreement": {"margin": 2.0, "all methods": {"on_each_member's_sign": {"agree": 4, "disagree": 0}, "on_each_pair's_order": {"agree": 5, "disagree": 0, "too_close_to_tell": 1}}, "r²SCAN against r²SCAN+rVV10": {"on_each_member's_sign": {"agree": 4, "disagree": 0}, "on_each_pair's_order": {"agree": 5, "disagree": 0, "too_close_to_tell": 1}, "mean_difference": -1.15, "mean_absolute_difference_as_percent_of_the_mean_size": 3.9, "mean_absolute_difference_in_changes_between_members_as_percent_of_their_mean_size": 3.3}, "PBEsol against r²SCAN+rVV10": {"on_each_member's_sign": {"agree": 4, "disagree": 0}, "on_each_pair's_order": {"agree": 5, "disagree": 0, "too_close_to_tell": 1}, "mean_difference": 0.95, "mean_absolute_difference_as_percent_of_the_mean_size": 7.9, "mean_absolute_difference_in_changes_between_members_as_percent_of_their_mean_size": 19.1}, "LDA against r²SCAN+rVV10": {"on_each_member's_sign": {"agree": 4, "disagree": 0}, "on_each_pair's_order": {"agree": 5, "disagree": 0, "too_close_to_tell": 1}, "mean_difference": -1.42, "mean_absolute_difference_as_percent_of_the_mean_size": 12.5, "mean_absolute_difference_in_changes_between_members_as_percent_of_their_mean_size": 29.5}, "HSE06 against r²SCAN+rVV10": {"on_each_member's_sign": {"agree": 4, "disagree": 0}, "on_each_pair's_order": {"agree": 5, "disagree": 0, "too_close_to_tell": 1}, "mean_difference": -2.1, "mean_absolute_difference_as_percent_of_the_mean_size": 7.0, "mean_absolute_difference_in_changes_between_members_as_percent_of_their_mean_size": 5.0}}}, {"quantity": "the polarisation that reverses by the tetragonal structure, in μC/cm²", "methods_and_checks": ["DFT, from structures that the learned potential PET-MAD proposed. Each semilocal functional has its own relaxations, and any other method is a single point on those of r²SCAN+rVV10. The nearest checks against measurements follow, for r²SCAN+rVV10. The polarisation by the tetragonal route, against spontaneous ones inferred from Y-doped HfO2 films: 12% off on 3 values (mark 20%). This met our marks. That polarisation, against √3 times the remanent one of (111) HfO2 films with Ce, Y or Zr: 2.1 times as large on 5 values (mark 20%); the changes are 46% off; 2 of 2 go the right way. This missed our marks. A remanent value counts only the part of a film that is polar and switches."], "members": [{"member": "Si", "r²SCAN+rVV10": 47.9, "r²SCAN": 45.4, "PBEsol": 49.0, "LDA": 51.4}, {"member": "Ge", "r²SCAN+rVV10": 49.1, "r²SCAN": 46.9, "PBEsol": 50.1, "LDA": 52.6}, {"member": "Ce", "r²SCAN+rVV10": 52.6, "r²SCAN": 50.6, "PBEsol": 53.2, "LDA": 55.2}, {"member": "Ti", "r²SCAN+rVV10": 53.3, "r²SCAN": 50.9, "PBEsol": 54.2, "LDA": 56.7}], "agreement": {"margin": 0.3, "all methods": {"on_each_member's_sign": {"agree": 4, "disagree": 0}, "on_each_pair's_order": {"agree": 5, "disagree": 0, "too_close_to_tell": 1}}, "r²SCAN against r²SCAN+rVV10": {"on_each_member's_sign": {"agree": 4, "disagree": 0}, "on_each_pair's_order": {"agree": 5, "disagree": 0, "too_close_to_tell": 1}, "mean_difference": -2.28, "mean_absolute_difference_as_percent_of_the_mean_size": 4.5, "mean_absolute_difference_in_changes_between_members_as_percent_of_their_mean_size": 8.6}, "PBEsol against r²SCAN+rVV10": {"on_each_member's_sign": {"agree": 4, "disagree": 0}, "on_each_pair's_order": {"agree": 6, "disagree": 0}, "mean_difference": 0.9, "mean_absolute_difference_as_percent_of_the_mean_size": 1.8, "mean_absolute_difference_in_changes_between_members_as_percent_of_their_mean_size": 8.1}, "LDA against r²SCAN+rVV10": {"on_each_member's_sign": {"agree": 4, "disagree": 0}, "on_each_pair's_order": {"agree": 6, "disagree": 0}, "mean_difference": 3.25, "mean_absolute_difference_as_percent_of_the_mean_size": 6.4, "mean_absolute_difference_in_changes_between_members_as_percent_of_their_mean_size": 14.2}}}, {"quantity": "the polarisation that reverses across the cation planes, in μC/cm²", "methods_and_checks": ["DFT, from structures that the learned potential PET-MAD proposed. Each semilocal functional has its own relaxations, and any other method is a single point on those of r²SCAN+rVV10. The nearest checks against measurements follow, for r²SCAN+rVV10. The polarisation by the tetragonal route, against spontaneous ones inferred from Y-doped HfO2 films: 12% off on 3 values (mark 20%). This met our marks. That polarisation, against √3 times the remanent one of (111) HfO2 films with Ce, Y or Zr: 2.1 times as large on 5 values (mark 20%); the changes are 46% off; 2 of 2 go the right way. This missed our marks. A remanent value counts only the part of a film that is polar and switches."], "members": [{"member": "Si", "r²SCAN+rVV10": 72.8, "r²SCAN": 74.5, "PBEsol": 72.2, "LDA": 71.7}, {"member": "Ge", "r²SCAN+rVV10": 71.5, "r²SCAN": 73.1, "PBEsol": 71.0, "LDA": 70.5}, {"member": "Ce", "r²SCAN+rVV10": 67.3, "r²SCAN": 68.8, "PBEsol": 67.3, "LDA": 67.2}, {"member": "Ti", "r²SCAN+rVV10": 67.6, "r²SCAN": 69.4, "PBEsol": 67.2, "LDA": 66.6}], "agreement": {"margin": 0.3, "all methods": {"on_each_member's_sign": {"agree": 4, "disagree": 0}, "on_each_pair's_order": {"agree": 5, "disagree": 1}}, "r²SCAN against r²SCAN+rVV10": {"on_each_member's_sign": {"agree": 4, "disagree": 0}, "on_each_pair's_order": {"agree": 5, "disagree": 0, "too_close_to_tell": 1}, "mean_difference": 1.65, "mean_absolute_difference_as_percent_of_the_mean_size": 2.4, "mean_absolute_difference_in_changes_between_members_as_percent_of_their_mean_size": 4.9}, "PBEsol against r²SCAN+rVV10": {"on_each_member's_sign": {"agree": 4, "disagree": 0}, "on_each_pair's_order": {"agree": 5, "disagree": 0, "too_close_to_tell": 1}, "mean_difference": -0.375, "mean_absolute_difference_as_percent_of_the_mean_size": 0.5, "mean_absolute_difference_in_changes_between_members_as_percent_of_their_mean_size": 9.3}, "LDA against r²SCAN+rVV10": {"on_each_member's_sign": {"agree": 4, "disagree": 0}, "on_each_pair's_order": {"agree": 5, "disagree": 0, "too_close_to_tell": 1}, "mean_difference": -0.8, "mean_absolute_difference_as_percent_of_the_mean_size": 1.1, "mean_absolute_difference_in_changes_between_members_as_percent_of_their_mean_size": 14.7}}}]}